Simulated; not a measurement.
{"formula": "V4Pt5Zn", "space_group": "P4/mmm", "property": "magnetic moments under pressure", "method": {"name": "r²SCAN, from cells of slightly less and more volume with the shape and atoms relaxed, at 0 K", "program": "dft", "known_error": "In our tests of r²SCAN on three strongly magnetic metals, the net moment's fall with pressure was within 12% of the measured one in two of them, but three times too small in YFe₂, and in 29 crystals whose d ln m/d ln V was 1 or more, another meta-GGA found no magnetic order in half, and typically differed by a factor of two in the rest."}, "notes": ["r²SCAN can give V, Cr or Mn moments that are too large, or that the real metal lacks, and may then make it far too soft. In one test, on ten metals in which a third or more of the atoms were of those elements and had at least 1 μB, three bulk moduli were 24 to 43% below the measured ones, and the rest within 18%.", "The values leave out spin–orbit coupling."], "caution": "The crystal's structure or ground state is in some doubt; see the notes after the results.", "values": {"log_moment_slope_with_log_volume": 4.24, "hydrostatic_bulk_modulus_GPa": 210}, "structure": {"cell": {"a": 2.732, "c": 19.054}, "sites": [["V", "2g", 0, 0, 0.1012], ["V", "2g", 0, 0, 0.3032], ["Pt", "1c", 0.5, 0.5, 0], ["Pt", "2h", 0.5, 0.5, 0.202], ["Pt", "2h", 0.5, 0.5, 0.4009], ["Zn", "1b", 0, 0, 0.5]], "relaxed_in": "r²SCAN", "starting_structure": "a calculated one from the Alexandria database"}, "ground_state": {"method": "r²SCAN", "program": "dft", "energy_above_hull_meV_per_atom": 30, "magnetic_order": "antiferromagnetic"}, "notes_on_the_results": {"notes": ["With 2% less and more volume (steps of 0.02 in ln V), and the shape and atoms relaxed, in the same magnetic order, the pressure changes by +4.43 and −3.97 GPa, which is a bulk modulus of 210 GPa. Each 1% of volume changes a by 0.35% and c by 0.29%.", "The integral of the spin density's size, which is 0.54 μB per atom, changes by −8.63% when squeezed and by +8.33% when stretched, so d ln m/d ln V is 4.24.", "The remaining notes are on the crystal's structure and ground state.", "Only some starts reach its moments, and DFT often gives such a metal moments that the real one lacks, so this one's may not be real."]}, "run_times": {"this_property": ["r²SCAN relaxation in a fixed cell, 5 runs (20 atoms, 324 k-points, spin-polarised): from 39 s (1 step) to 89 s (4 steps) on 16 vCPUs (AMD EPYC), summing to 5.3 min."]}}